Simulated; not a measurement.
{"formula": "Ga3AlO6", "space_group": "R-3", "property": "surface energy and band edges", "of": {"face": "(1 0 -1 1)", "termination": "AlO, with O at 0.21 Å beneath it as cut"}, "method": {"name": "r²SCAN on a slab, with HSE06 for the band edges that are marked so", "program": "dft", "known_error": "In our tests on ten faces, ionisation energies were on average 0.4 eV off in HSE06 and 0.8 in r²SCAN, and up to 1.1 and 1.7 too low (MgO), and seven faces' affinities 0.3 and 0.4 eV off on average, and up to 0.9 and 1.2; the surface energy is untested."}, "notes": ["The band edges are the crystal's own, and leave out the face's states in the gap.", "The cut breaks 13.5 Ga–O (1.91 to 2.07 Å) and 9.0 Al–O (1.87 to 1.98 Å) bonds per nm², for the two new faces together.", "The slab is bare and stoichiometric. A learned potential (PET-OMat) chose its cut and starting positions, from which r²SCAN relaxed it, with its middle held. A reconstruction may have been missed.", "The remaining notes are on the crystal's structure and ground state.", "The gap in r²SCAN is typically 20 to 30% too narrow, by our tests."], "values": {"surface_energy_J_per_m2": 1.86, "ionisation_energy_eV": 7.42, "electron_affinity_eV": 3.21, "ionisation_energy_hse06_eV": 8.14, "electron_affinity_hse06_eV": 2.86, "gap_at_face_eV": 3.42, "filled_surface_states_above_valence_top_eV": 0.32, "empty_surface_states_below_conduction_bottom_eV": 0.47, "tensile_surface_stress_averaged_over_directions_N_per_m": -0.3, "outer_atoms_move_out_from_slab_middle_A": {"Al": -0.41, "O": -0.07}}, "structure": {"cell": {"a": 4.929, "c": 26.675}, "sites": [["Ga", "6c", 0, 0, 0.0737], ["Ga", "6c", 0, 0, 0.1784], ["Ga", "6c", 0, 0, 0.3213], ["Al", "6c", 0, 0, 0.4258], ["O", "18f", 0.001, 0.2994, 0.3759], ["O", "18f", 0.0109, 0.6955, 0.1246]], "relaxed_in": "r²SCAN", "starting_structure": "an ordered model of a disordered alloy, made by putting other elements into a structure from the Materials Project or the Crystallography Open Database and relaxing it with the learned potential PET-OMat", "slab": {"atoms": 100, "thickness_A": 21.1, "surface_cell": {"a": 4.93, "b": 9.34, "gamma": 105.3}}}, "ground_state": {"method": "r²SCAN", "program": "dft", "energy_above_hull_meV_per_atom": 21, "magnetic_order": "none"}, "run_times": {"this_property": ["The learned potential PET-OMat, first guess at the structure, which DFT may not use (20 atoms): 10 s on 4 vCPUs (AMD EPYC).", "The learned potential PET-OMat, screening and relaxations of candidate slabs, 4 runs: from 2.6 min (at most 128 atoms, 1 face) to 5.6 min (at most 128 atoms, 12 faces) on 16 vCPUs, summing to 15 min.", "r²SCAN relaxation in a fixed cell, 8 runs (cell with vacuum): from 10 s (40 atoms, 16 k-points, 4 steps) to 62 s (100 atoms, 8 k-points, 7 steps) on 16 vCPUs (AMD EPYC), summing to 4.2 min.", "r²SCAN single point, 5 runs: from 13 s (20 atoms, 90 k-points) to 24 s (20 atoms, 75 k-points) on 4 vCPUs, summing to 89 s.", "r²SCAN single point, 10 runs (cell with vacuum): from 10 s (60 atoms, 6 k-points) to 40 s (100 atoms, 15 k-points) on 16 vCPUs (AMD EPYC), summing to 3.3 min.", "r²SCAN single point with band energies, 4 runs (cell with vacuum): from 19 s (60 atoms, 25 k-points, bands at 14 k-points) to 74 s (100 atoms, 15 k-points, bands at 22 k-points) on 16 vCPUs (AMD EPYC), summing to 3.5 min.", "r²SCAN single point with band energies, 2 runs (20 atoms, bands at 1 k-point): 11 s (32 k-points) and 12 s (49 k-points) on 4 vCPUs (Intel Xeon).", "HSE06 single point with band energies (20 atoms, 32 k-points, bands at 2 k-points): 15 s on 16 vCPUs (AMD EPYC).", "HSE06 single point, 4 runs (cell with vacuum): from 80 s (40 atoms, 9 k-points) to 13 min (60 atoms, 6 k-points) on 16 vCPUs (AMD EPYC), summing to 38 min.", "Together these used 17 vCPU-hours.", "These runs were for 4 cuts of its faces together."]}}